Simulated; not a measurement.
{"material": "amorphous Nb₅₁Ti₂₇La₂₂ oxide", "nominal_atomic_percent": {"La": 7.0, "Nb": 16.22, "O": 68.2, "Ti": 8.59}, "how_its_cells_were_made": "The learned potential PET-MAD-S 1.6 cooled 6 melts of about 101 atoms (starting temperature 3400 to 4400 K) at 75 to 97 K/ps, with its pressure corrected to DFT's, to 45% of their starting temperature, and then to 300 K in a few ps. VASP, in r²SCAN+rVV10 without spin, then relaxed each glass's atoms and volume at 0 K. Springs kept the hot anions from pairing. So fast a quench leaves more disorder than a real glass has, and the composition may really crystallise or unmix.", "cell": "Number 6 of 6. One cell's values scatter about the glass's.", "atoms_in_the_cell": {"La": 6, "Nb": 16, "O": 67, "Ti": 9}, "structure": {"method": "A learned potential's quench, last relaxed in r²SCAN+rVV10 by our DFT code.", "cubic_cell_side_angstrom": 10.972, "positions_angstrom": {"La": [[2.73, 5.06, 6.32], [3.25, 3.09, 0.03], [8.71, 7.14, 8.7], [10.01, 10.41, 5.71], [8.29, 1.38, 2.14], [8.62, 5.59, 2.48]], "Nb": [[3.06, 2.41, 3.48], [0.03, 3.54, 3.82], [4.12, 7.31, 3.47], [0.7, 5.02, 9.38], [4.3, 10.89, 1.57], [2.31, 0.95, 6.93], [0.16, 2.02, 8.84], [1.0, 7.94, 1.74], [2.85, 10.05, 4.45], [2.93, 7.15, 9.54], [6.8, 9.78, 0.01], [10.33, 6.96, 5.37], [0.69, 0.32, 2.2], [6.71, 3.94, 10.39], [7.25, 8.06, 5.46], [6.34, 0.02, 5.61]], "O": [[6.83, 8.12, 9.98], [2.4, 5.16, 10.28], [7.37, 5.66, 0.43], [1.43, 9.52, 3.11], [4.06, 6.4, 8.0], [7.88, 2.81, 0.22], [10.34, 0.43, 3.47], [2.89, 8.99, 9.26], [10.55, 5.35, 4.02], [1.59, 10.25, 5.84], [1.44, 6.46, 8.36], [6.64, 8.37, 1.46], [9.66, 5.64, 6.94], [7.78, 9.88, 4.72], [4.82, 10.06, 10.75], [10.55, 1.01, 0.89], [5.27, 4.24, 6.67], [7.17, 5.22, 8.94], [6.23, 0.11, 1.51], [9.18, 8.24, 6.58], [0.78, 3.12, 10.23], [2.78, 0.38, 0.37], [6.73, 4.17, 3.46], [6.25, 9.49, 6.65], [2.7, 0.47, 2.9], [6.76, 2.52, 8.81], [10.12, 5.66, 10.02], [4.02, 9.27, 2.5], [4.39, 1.5, 9.48], [3.1, 2.68, 7.38], [10.23, 2.87, 5.34], [0.45, 9.71, 0.92], [1.18, 2.32, 2.59], [4.14, 5.68, 4.34], [3.63, 10.86, 7.64], [9.3, 2.79, 8.29], [8.55, 10.23, 0.8], [5.69, 1.69, 6.48], [8.38, 6.82, 4.49], [4.61, 3.16, 4.28], [1.08, 6.55, 5.78], [1.87, 3.71, 4.54], [5.43, 3.97, 0.85], [3.24, 4.02, 2.28], [3.32, 8.33, 4.94], [0.38, 1.25, 7.02], [6.74, 6.85, 6.92], [7.26, 10.87, 9.52], [10.59, 8.49, 4.46], [1.66, 7.49, 0.08], [7.12, 1.57, 4.34], [5.22, 6.29, 2.13], [4.9, 4.06, 9.25], [9.91, 8.92, 9.64], [9.82, 0.69, 9.36], [0.53, 3.82, 7.82], [4.78, 10.69, 4.59], [5.87, 7.87, 4.3], [4.36, 1.83, 2.0], [9.58, 3.39, 2.57], [7.81, 3.77, 6.06], [8.12, 0.56, 6.89], [2.39, 7.03, 2.69], [10.42, 7.07, 1.85], [2.82, 1.29, 5.12], [1.74, 0.85, 9.04], [4.46, 6.95, 10.6]], "Ti": [[4.95, 2.57, 8.05], [8.07, 1.24, 8.52], [6.11, 7.01, 0.45], [10.04, 10.26, 10.71], [6.42, 3.1, 5.06], [5.0, 4.51, 2.72], [9.45, 3.87, 6.76], [5.71, 5.57, 7.8], [3.39, 10.79, 9.59]]}}, "density": {"method": "The volume that VASP's r²SCAN+rVV10 gave after the learned potential's quench.", "known_error": "It was 4% from the measured density (root mean square) in 45 oxide glasses and dense films.", "g_per_cm3": 4.81}, "thermal_conductivity": {"method": "Calculated by the harmonic theory of Allen and Feldman, in r²SCAN+rVV10 without spin, by our plane-wave PAW DFT code. That relaxed the cell's atoms again at its volume, to 0.003 eV/Å, and found its force constants by perturbation theory, at 500 eV and Γ. They were interpolated to 4×4×4 wavevectors, with the long-ranged forces of the Born charges. A mode's diffusivity sums its couplings to the others by the heat flux, and we gave that sum's delta function a Gaussian's standard deviation of 1.1 meV, which is four spacings of the lower half of the modes. The modes have Bose–Einstein statistics, and the structure is frozen at every temperature. Anharmonicity, the long free paths of sound waves, any electrons' heat and a film's interfaces are left out.", "known_error": "It usually reads low, and it failed its check on films. For about 55 bulk oxide glasses at room temperature, it gave a median 0.8 of the measured value, and 0.65 to 1.1 for eight in ten. About a quarter of those were measured as diffusivities, which we multiplied by our own heat capacities. For 19 oxide and nitride films the median was 0.8 too, but that range was 0.5 to 1.6, and it predicted the changes between one laboratory's films no better than assuming none. In–Zn and In–Ga–Zn oxides read 0.45 to 0.75, and no oxide of Hf or Zr could be checked. Other temperatures are nearly unchecked, and the cold values can be much lower still, as Si₃N₄'s was at 100 K.", "at_300_k_w_per_m_k": 0.858, "along_x_y_and_z_at_300_k_w_per_m_k": [0.862, 0.908, 0.803], "by_temperature_w_per_m_k": {"100 K": 0.417, "150 K": 0.586, "200 K": 0.707, "250 K": 0.794, "300 K": 0.858, "400 K": 0.938, "500 K": 0.984, "600 K": 1.01}}, "dielectric_response": {"method": "Perturbation theory in r²SCAN+rVV10 by our DFT code, on a shifted 2×2×2 mesh, with the ions' part from the harmonic modes at Γ. One soft mode can dominate that part in a cell.", "known_error": "These weren't themselves checked against measurements. In 356 oxide cells both constants were a median 2% above those of a method in VASP, whose static constant erred by about 25% against measured oxides. That one was 1.6 to 1.8 times too high for five of nine films with much La or Zr, and only 0.4 to 0.6 of the four highest measured constants, those of Nb₂O₅, SrTa₂O₆, LaLuO₃ and a bismuth borate.", "electronic_dielectric_constant": 4.77, "static_dielectric_constant": 25.1, "mean_born_charges_e": {"La": 4.61, "Nb": 6.05, "O": -2.55, "Ti": 5.13}}, "run_times": ["r²SCAN+rVV10 relaxation, perturbation theory with a field and Allen–Feldman sums in our DFT code (98 atoms): 620 s on 16 vCPUs (AMD EPYC)."]}